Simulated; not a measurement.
{"formula": "TlSc2I6", "space_group": "C2/m", "property": "relaxed structure and formation energy", "method": {"name": "r²SCAN+rVV10", "program": "our DFT code"}, "notes": ["A learned potential took the relaxation's first steps, and DFT finished it. No distortion of lower symmetry was looked for, except any that an order of spins or orbitals brings, so the crystal may be unstable against one.", "The values with spin–orbit coupling rest on a further run, with no atom moved and the spins started along c. All the others leave it out. In our tests on six compounds, our DFT code and VASP differed by 0.01 eV per atom on average in the coupling's effect on the formation energy.", "The hull is built from a list of measured and predicted phases of these elements, in the same method. Most of those were relaxed by a learned potential and then loosely by DFT, which in a few left the potential's cell as it was.", "In our tests the cohesive energies of 22 transition metals missed by 0.4 eV per atom on average, and a compound carries its elements' errors in proportion.", "Without spin–orbit coupling, which lowers free atoms of Tl, Pb, Bi and Po, the cohesive energy is too high.", "A label such as I1 counts that element's sites, in the structure's order.", "Our list of phases has no other structure of this formula, so none was compared.", "Its gap is called direct or indirect in the zone of the magnetic cell, which is twice as large as the crystal's primitive cell and folds its bands.", "Without a U, the gap in r²SCAN+rVV10 of a compound with moments on an open d shell can be several times too narrow.", "r²SCAN+rVV10 can choose the wrong magnetic order, or give one to a crystal that really has none."], "caution": "Some of these results are doubtful; see the notes after them.", "structure": {"cell": {"a": 7.451, "b": 12.602, "c": 7.697, "beta": 91.35}, "sites": [["Tl", "2a", 0, 0, 0], ["Sc", "4h", 0, 0.3481, 0.5], ["I", "4i", 0.3691, 0, 0.7437], ["I", "8j", 0.1746, 0.1791, 0.2875]], "relaxed_in": "r²SCAN+rVV10", "before_relaxation": {"source": "a calculated one from the Alexandria database", "space_group": "P-31m", "cell": {"a": 7.467, "c": 7.982}, "sites": [["Tl", "1a", 0, 0, 0], ["Sc", "2d", "1/3", "2/3", 0.5], ["I", "6k", 0.361, 0, 0.2862]]}}, "values": {"formation_energy_eV_per_atom": -1.207, "energy_above_hull_meV_per_atom": 70, "cohesive_energy_eV_per_atom": 3.37, "band_gap_eV": 0.51, "gap_is_direct": false, "least_direct_gap_eV": 0.54, "density_g_per_cm3": 4.85, "volume_Å3_per_atom": 40.14, "magnetic_order": "antiferromagnetic", "kind_of_order_is_decided_in_this_method": false, "net_moment_μB_per_formula_unit": 0.0, "formation_energy_with_spin_orbit_eV_per_atom": -1.174, "band_gap_with_spin_orbit_eV": 0.47, "dimensions_of_bonding": 3, "is_polar": false, "nearest_neighbours_Å": {"Sc–I": 2.87, "Tl–I": 3.4}, "neighbours": {"Tl": "6 I (4 at 3.40 and 2 at 3.42 Å) [TlI₆ octahedron, angles 83 to 97°]", "Sc": "6 I (2 at 2.87, 2 at 2.91 and 2 at 3.00 Å) [ScI₆ octahedron, angles 82 to 99°]", "I1": "2 Sc at 2.87 Å (84° apart) and 1 Tl at 3.42 Å", "I2": "2 Sc at 2.91 and 3.00 Å (98° apart) and 1 Tl at 3.40 Å"}, "shortest_distances_of_other_pairs_Å": {"Sc–Sc": 3.83}, "lowest_mixture_of_other_formulas": [{"formula": "ScI3", "space_group": "R-3", "share_of_atoms": 0.889, "formation_energy_eV_per_atom": -1.437, "structure_is_by_analogy": true}, {"formula": "Tl", "share_of_atoms": 0.111}], "energy_above_that_mixture_meV_per_atom": 70}, "notes_on_the_results": {"notes": ["The crystal's relaxation began in space group P-31m with 9 atoms in the primitive cell, and didn't keep that symmetry.", "Through its 6 I, Tl shares corners with 12 Sc. Through its 6 I, Sc shares edges with 3 Sc, and corners with 6 Tl.", "The formation energy is relative to hcp Tl, hcp Sc (ferromagnetic in r²SCAN+rVV10, unlike the real metal; the moments lower that metal by about 40 meV per Sc atom) and solid I₂.", "The magnetic order is undecided, since the lowest states are too close to rank with confidence.", "Spin–orbit coupling changes the gap by at most a third, and on average narrows the direct gaps by under a third of the least one, so the bands are taken not to be inverted by it. Its band edges weren't searched for again with spin–orbit coupling, so its gap with that may be too wide."], "on_the_method": {"known_error": "On compounds with a large volume per atom in our tests, it missed measured formation enthalpies by 0.06 eV per atom and volumes by 1.7% on average. Its competing phases and elements may have used any of our builds. Put on one zero, their energies agreed within 0.13 meV per atom in nine of ten, but about one magnetic run in fifty ended in another state."}}, "run_times": {"relaxation_and_ground_state": ["The learned potential PET-MAD, first guess at the structure, which DFT may not use (9 atoms): 12 s on 4 vCPUs (AMD EPYC).", "Our DFT code, r²SCAN+rVV10 single point, 3 runs (9 atoms): from 12 s (4×4×4 k-mesh, light settings) to 19 s (4×4×4 k-mesh, spin-polarised, light settings) on 4 vCPUs (Intel Xeon), summing to 44 s.", "Our DFT code, r²SCAN+rVV10 single point, 11 runs (spin-polarised): from 5 s (18 atoms, 32 k-points, light settings) to 18 s (9 atoms, 5×5×5 k-mesh) on 16 vCPUs, summing to 89 s.", "Our DFT code, r²SCAN+rVV10 relaxation, 6 runs (spin-polarised): from 21 s (9 atoms, 5×5×5 k-mesh, 8 steps) to 62 s (18 atoms, 32 k-points, 8 steps) on 16 vCPUs, summing to 3.8 min.", "Our DFT code, r²SCAN+rVV10 single point (9 atoms, 4×4×4 k-mesh, spin-polarised, light settings): 3.0 min on 4 vCPUs (Intel Xeon).", "Our DFT code, r²SCAN+rVV10 single point, 3 runs (spin-polarised, light settings): from 50 s (18 atoms, 32 k-points) to 2.3 min (9 atoms, 4×4×4 k-mesh) on 16 vCPUs, summing to 4.8 min.", "Our DFT code, r²SCAN+rVV10 single point with band energies, 4 runs (18 atoms, spin-polarised): from 31 s (72 k-points, bands at 60 k-points) to 1.7 min (72 k-points, bands at 90 k-points) on 16 vCPUs, summing to 3.5 min.", "Our DFT code, r²SCAN+rVV10+SOC single point with band energies (18 atoms, 24 k-points, bands at 12 k-points): 97 s on 16 vCPUs (Intel Xeon).", "Together these used 4.3 vCPU-hours."]}}